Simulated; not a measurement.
{"formula": "La2GdAuO6", "space_group": "P-1", "property": "relaxed structure and formation energy", "method": {"name": "r²SCAN", "program": "our DFT code", "known_error": "On oxides and halides in our tests, it missed measured formation enthalpies by 0.07 eV per atom and volumes by 1% on average. Its competing phases and elements may have used any of our builds. Put on one zero, their energies agreed within 0.13 meV per atom in nine of ten, but about one magnetic run in fifty ended in another state."}, "notes": ["A learned potential took the relaxation's first steps, and DFT finished it. No distortion of lower symmetry was looked for, except any that an order of spins or orbitals brings, so the crystal may be unstable against one.", "The values with spin–orbit coupling rest on a further run, with no atom moved and the spins started along c. All the others leave it out. In our tests on six compounds, our DFT code and VASP differed by 0.01 eV per atom on average in the coupling's effect on the formation energy.", "The hull is built from a list of measured and predicted phases of these elements, in the same method. Most of those were relaxed by a learned potential and then loosely by DFT, which in a few left the potential's cell as it was.", "In our tests the cohesive energies of 22 transition metals missed by 0.4 eV per atom on average, and a compound carries its elements' errors in proportion.", "A label such as O1 counts that element's sites, in the structure's order.", "Our list of phases has no other structure of this formula, so none was compared.", "Its gap is called direct or indirect in the zone of the magnetic cell, which is twice as large as the crystal's primitive cell and folds its bands.", "The gap in r²SCAN is typically 20 to 30% too narrow, by our tests.", "r²SCAN can choose the wrong magnetic order, or give one to a crystal that really has none."], "values": {"formation_energy_eV_per_atom": -2.892, "energy_above_hull_meV_per_atom": 20, "cohesive_energy_eV_per_atom": 6.13, "band_gap_eV": 2.19, "gap_is_direct": false, "least_direct_gap_eV": 2.37, "density_g_per_cm3": 7.85, "volume_Å3_per_atom": 15.4, "magnetic_order": "antiferromagnetic", "kind_of_order_is_decided_in_this_method": true, "net_moment_μB_per_formula_unit": 0.0, "formation_energy_with_spin_orbit_eV_per_atom": -2.903, "band_gap_with_spin_orbit_eV": 2.16, "dimensions_of_bonding": 3, "is_polar": false, "nearest_neighbours_Å": {"Au–O": 2.01, "Gd–O": 2.33, "La–O": 2.36}, "neighbours": {"La": "7 O at 2.36 to 2.68 Å", "Gd": "6 O (2 at 2.33, 2 at 2.35 and 2 at 2.38 Å)", "Au": "4 O at 2.01 Å [AuO₄ square]", "O1": "1 Au at 2.01 Å, 1 Gd at 2.33 Å and 2 La at 2.47 and 2.50 Å", "O2": "1 Au at 2.01 Å and 3 La (1 at 2.44, 1 at 2.48 and 1 at 2.68 Å)", "O3": "2 Gd at 2.35 and 2.38 Å and 2 La at 2.36 and 2.43 Å"}, "shortest_distances_of_other_pairs_Å": {"La–Au": 3.36, "Gd–Au": 3.67, "La–La": 3.69, "Gd–Gd": 3.77, "Au–Au": 3.77, "La–Gd": 3.79}, "lowest_mixture_of_other_formulas": [{"formula": "La3AuO6", "space_group": "P2/m", "share_of_atoms": 0.667, "formation_energy_eV_per_atom": -2.917, "structure_is_by_analogy": true}, {"formula": "Gd3AuO6", "space_group": "P-1", "share_of_atoms": 0.333, "formation_energy_eV_per_atom": -2.904, "structure_is_from": "the Materials Project"}], "energy_above_that_mixture_meV_per_atom": 20}, "structure": {"cell": {"a": 3.769, "b": 5.694, "c": 7.332, "alpha": 89.88, "beta": 78.12, "gamma": 89.35}, "sites": [["La", "2i", 0.3967, 0.5285, 0.2657], ["Gd", "1a", 0, 0, 0], ["Au", "1b", 0, 0, 0.5], ["O", "2i", 0.1138, 0.1885, 0.7111], ["O", "2i", 0.1561, 0.7006, 0.6091], ["O", "2i", 0.4825, 0.249, 0.0238]], "relaxed_in": "r²SCAN", "before_relaxation": {"source": "a calculated one from the Open Quantum Materials Database", "space_group": "P-1", "cell": {"a": 3.738, "b": 5.688, "c": 7.274, "alpha": 89.96, "beta": 77.64, "gamma": 89.36}, "sites": [["La", "2i", 0.3941, 0.5274, 0.2649], ["Gd", "1a", 0, 0, 0], ["Au", "1b", 0, 0, 0.5], ["O", "2i", 0.1198, 0.1917, 0.712], ["O", "2i", 0.1602, 0.6994, 0.6125], ["O", "2i", 0.4832, 0.2484, 0.0234]]}}, "notes_on_the_results": {"notes": ["Through its 7 O, La shares edges with 5 La, 2 Gd and 1 Au, and corners with 2 Gd and 3 Au. Through its 6 O, Gd shares edges with 4 La and 2 Gd, and corners with 4 La and 2 Au. Through its 4 O, Au shares edges with 2 La, and corners with 6 La and 2 Gd.", "The formation energy is relative to double hcp La, ferromagnetic hcp Gd, fcc Au and O₂ molecules."]}, "run_times": {"relaxation_and_ground_state": ["The learned potential PET-OMat, first guess at the structure, which DFT may not use (10 atoms): 8 s on 4 vCPUs (AMD EPYC).", "Our DFT code, r²SCAN single point, 5 runs (10 atoms, spin-polarised): from 15 s (48 k-points, light settings) to 31 s (72 k-points) on 4 vCPUs (Intel Xeon), summing to 1.8 min.", "Our DFT code, r²SCAN single point, 9 runs (spin-polarised): from 6 s (20 atoms, 3×3×3 k-mesh, light settings) to 38 s (20 atoms, 128 k-points) on 16 vCPUs (Intel Xeon), summing to 2.4 min.", "Our DFT code, r²SCAN relaxation (10 atoms, 72 k-points, spin-polarised, 6 steps): 22 s on 16 vCPUs (Intel Xeon).", "Our DFT code, r²SCAN single point with band energies, 3 runs (20 atoms, spin-polarised): from 9 s (3×3×3 k-mesh, bands at 14 k-points) to 82 s (128 k-points, bands at 128 k-points) on 16 vCPUs (Intel Xeon), summing to 2.4 min.", "Our DFT code, r²SCAN+SOC single point with band energies (20 atoms, 3×3×3 k-mesh, bands at 14 k-points): 25 s on 16 vCPUs (AMD EPYC).", "Together these used 97 vCPU-minutes."]}}